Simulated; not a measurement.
{"formula": "Ba2SrSnO", "space_group": "Imma", "property": "Seebeck coefficient against doping and temperature", "of": {"carriers": "electrons"}, "method": {"name": "Boltzmann equation at a constant relaxation time, on HSE06's bands with spin–orbit coupling, as our own script fitted them to its levels and r²SCAN's", "program": "The DFT code and BoltzTraP2 26.3.1", "known_error": "In our tests on five undoped semimetals at 300 K, it had the wrong sign in two, and missed the measured coefficients by 8 to 79 μV/K, while it gave another, Fe₂VAl, a false gap of about 1 eV. In later tests with the DFT code on ScAs and WSi₂, whose bands overlap by over 1 eV, it had the right signs, and missed their small coefficients by up to 7 μV/K. Our only test on a doped crystal whose bands overlap by over 0.1 eV in r²SCAN was Cu₃SbSe₄, which is really a semiconductor, and there it missed measured coefficients by up to 370 μV/K."}, "notes": ["BoltzTraP2 interpolated the bands from 290 k-points that symmetry leaves distinct, and misses further points near the edges by about 3 meV.", "Each mass is that of one parabolic band with as many electrons and the same conductivity or Seebeck coefficient. Those are of the electrons alone, and count the undoped crystal's own among them.", "The values without an axis are for grains of all orientations side by side.", "While one sign of carrier conducts, the coefficient depends on how the relaxation time changes with energy, and not on its length. The second set of values has scattering in proportion to the density of states, which in doped crystals missed measurements by more, nearly always falling short, and sometimes had the wrong sign. Among undoped semimetals it had the measured sign in CoSi, NbP, NbAs, TaAs and ScAs, but on r²SCAN's bands not in Fe₂VAl.", "Doping only moves the Fermi level in the static crystal's bands, which is crude at 10²¹ per cm³. Phonon drag and polarons are left out, and whether the crystal can be so doped or so heated isn't calculated."], "caution": "Some of these results are doubtful; see the notes after them.", "structure": {"cell": {"a": 7.627, "b": 10.451, "c": 7.654}, "sites": [["Ba", "8g", 0.25, 0.0105, 0.25], ["Sr", "4e", 0, 0.25, 0.9766], ["Sn", "4e", 0, 0.25, 0.5057], ["O", "4a", 0, 0, 0]], "relaxed_in": "r²SCAN+rVV10", "starting_structure": "a calculated one, made by putting other elements into a structure from the Materials Project or the Crystallography Open Database and relaxing it with the learned potential PET-OMat"}, "values": {"net_doping_per_cm3": [1e+18, 1e+19, 1e+20, 1e+21], "seebeck_coefficient_microvolt_per_K": {"300 K": [-31, -118, -58, -30], "600 K": [4, -42, -102, -57], "900 K": [11, -9, -110, -82]}, "seebeck_coefficient_with_scattering_by_density_of_states_microvolt_per_K": {"300 K": [-10, -15, -8, -10], "600 K": [21, 11, -13, -13], "900 K": [32, 28, -3, -16]}, "seebeck_coefficient_by_axis_microvolt_per_K": {"a": {"300 K": [-52, -112, -67, -34], "600 K": [-50, -88, -116, -65], "900 K": [-38, -60, -140, -92]}, "b": {"300 K": [-8, -120, -49, -21], "600 K": [40, -8, -89, -43], "900 K": [43, 26, -82, -65]}, "c": {"300 K": [-62, -117, -67, -35], "600 K": [-53, -92, -117, -65], "900 K": [-38, -61, -141, -92]}}, "conductivity_over_relaxation_time_1e18_per_ohm_m_s": {"300 K": [1.4, 2.3, 11, 50], "600 K": [3.8, 3.9, 9.8, 49], "900 K": [6.6, 6.6, 9.7, 49]}, "conductivity_over_relaxation_time_by_axis_1e18_per_ohm_m_s": {"a": {"300 K": [1.0, 1.6, 7.7, 47], "600 K": [2.3, 2.5, 7.2, 47], "900 K": [4.0, 4.1, 7.2, 46]}, "b": {"300 K": [2.3, 3.7, 17, 55], "600 K": [7.0, 6.9, 15, 55], "900 K": [12, 12, 15, 55]}, "c": {"300 K": [0.95, 1.6, 7.6, 47], "600 K": [2.2, 2.4, 7.1, 46], "900 K": [3.9, 4.0, 7.1, 46]}}, "undoped_seebeck_coefficient_microvolt_per_K": {"300 K": -8, "600 K": 10, "900 K": 13}, "undoped_seebeck_coefficient_with_scattering_by_density_of_states_microvolt_per_K": {"300 K": -8, "600 K": 23, "900 K": 32}, "undoped_seebeck_coefficient_by_axis_microvolt_per_K": {"a": {"300 K": -36, "600 K": -45, "900 K": -36}, "b": {"300 K": 20, "600 K": 45, "900 K": 45}, "c": {"300 K": -47, "600 K": -48, "900 K": -36}}, "undoped_conductivity_over_relaxation_time_1e18_per_ohm_m_s": {"300 K": 1.4, "600 K": 3.8, "900 K": 6.6}, "undoped_conductivity_over_relaxation_time_by_axis_1e18_per_ohm_m_s": {"a": {"300 K": 1.0, "600 K": 2.3, "900 K": 4.0}, "b": {"300 K": 2.3, "600 K": 7.1, "900 K": 12}, "c": {"300 K": 0.92, "600 K": 2.2, "900 K": 3.9}}, "undoped_carriers_of_each_sign_per_cm3": {"300 K": 3.1e+18, "600 K": 1.3e+19, "900 K": 3e+19}, "fermi_level_above_the_conduction_band_bottom_eV": {"300 K": [0.01, 0.05, 0.17, 0.51], "600 K": [0.01, 0.03, 0.15, 0.5], "900 K": [0.0, 0.01, 0.12, 0.48]}, "conductivity_mass_in_electron_masses": {"300 K": [0.12, 0.14, 0.26, 0.57], "600 K": [0.21, 0.21, 0.3, 0.57], "900 K": [0.29, 0.29, 0.34, 0.58]}, "seebeck_mass_in_electron_masses": {"300 K": [0.27, 0.31, 0.42, 0.98], "600 K": [0.38, 0.38, 0.44, 0.96], "900 K": [0.45, 0.45, 0.5, 0.96]}, "highest_power_factor_over_relaxation_time_1e10_W_per_m_K2_s": {"300 K": 4.7, "600 K": 16, "900 K": 33}, "doping_at_that_power_factor_per_cm3": {"300 K": 3e+19, "600 K": 1e+21, "900 K": 1e+21}, "seebeck_coefficient_at_that_power_factor_microvolt_per_K": {"300 K": -97, "600 K": -57, "900 K": -82}, "with_a_coefficient_of_at_least_100_microvolt_per_K": {"highest_power_factor_over_relaxation_time_1e10_W_per_m_K2_s": {"300 K": 4.7, "600 K": 10, "900 K": 21}, "doping_at_that_power_factor_per_cm3": {"300 K": 3e+19, "600 K": 1e+20, "900 K": 3e+20}, "seebeck_coefficient_at_that_power_factor_microvolt_per_K": {"300 K": -100, "600 K": -101, "900 K": -100}}, "overlap_of_these_bands_eV": 0.04}, "ground_state": {"method": "r²SCAN+rVV10", "program": "dft", "energy_above_hull_meV_per_atom": 24, "magnetic_order": "none"}, "notes_on_the_results": {"notes": ["The bands are r²SCAN's, corrected by a fit to HSE06's own levels at 50 k-points. Near the edges the fit misses a point that is left out of it by about 15 meV, on average.", "The bands have an overlap of 0.04 eV, against an overlap of 0.10 eV in r²SCAN with spin–orbit coupling. A narrow gap or an overlap can change much with the method, and these results with it.", "Within 0.3 eV of their bottom, the conduction bands have minima at a point near k = (0.14, 0, 0.14) (4 valleys) and at Γ (one valley, 0.17 eV higher). Here k is in the reciprocal axes of the conventional cell. Near the conduction band's bottom the fit misses one of HSE06's own levels by 91 meV, so a valley there may be only the fit's, and the electrons' masses and coefficients may be well off. Valleys with a barrier of under 15 meV between them count as one.", "If the real crystal has a gap, even HSE06 may leave it too narrow or closed, since the structure was relaxed without one, which can move the bonds that set it.", "The undoped crystal's own electrons and holes change the coefficient by 10 μV/K or more up to 10¹⁹ per cm³ at 300 K, up to 10¹⁹ at 600 K and up to 10²⁰ at 900 K, and the second set's often at heavier doping and lower temperature too. Those values, of which some even have their sign reversed, hang on the overlap, and on giving electrons and holes the same relaxation time.", "The undoped values hang on the overlap, and the coefficient above all on the assumption that electrons and holes have the same relaxation time.", "The highest power factor is sought among the dopings of 10¹⁷ to 10²¹ per cm³ that give the coefficient the carriers' own sign, and leave the Fermi level within 0.5 eV of the overlap. At 600 and 900 K it is still rising at one of those limits. At 300, 600 and 900 K its coefficient is under 100 μV/K in size, so the carriers' own conduction of heat would leave a poor thermoelectric.", "The remaining notes are on the crystal's structure and ground state.", "The ground state's bands, in r²SCAN+rVV10, touch or overlap only slightly, and that functional can close a real gap."]}, "run_times": {"this_property": ["r²SCAN single point, 2 runs (10 atoms): 7 s (3×3×3 k-mesh) and 18 s (5×5×5 k-mesh) on 4 vCPUs (Intel Xeon).", "r²SCAN single point with band energies, 2 runs (10 atoms, 4×4×4 k-mesh): 10 s (bands at 92 k-points) and 19 s (bands at 434 k-points) on 16 vCPUs (AMD EPYC).", "r²SCAN single point with band energies, 2 runs (10 atoms, 4×4×4 k-mesh): 14 s (bands at 15 k-points) and 15 s (bands at 29 k-points) on 4 vCPUs (Intel Xeon).", "r²SCAN+SOC single point with band energies, 7 runs (10 atoms, 4×4×4 k-mesh): from 10 s (bands at 4 k-points) to 43 s (bands at 100 k-points) on 16 vCPUs, summing to 2.9 min.", "Gaussian-process model of a hybrid's correction to the bands, 4 runs: 1 to 2 s each on 4 vCPUs (AMD EPYC), summing to 6 s.", "HSE06+SOC single point with band energies, 3 runs (10 atoms, 16 k-points, light settings): from 82 s (bands at 13 k-points) to 1.8 min (bands at 18 k-points) on 16 vCPUs (AMD EPYC), summing to 4.9 min.", "BoltzTraP2, band interpolation and Boltzmann transport (10 atoms, 12 bands, 290 irreducible k-points): 9 s on 4 vCPUs (AMD EPYC).", "BoltzTraP2, band interpolation and search for valleys (10 atoms, 12 bands, 290 irreducible k-points): 6 s on 4 vCPUs (AMD EPYC).", "Together these used 2.3 vCPU-hours."]}}